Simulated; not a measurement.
{"formula": "Ca2Rh5GaP2", "space_group": "P4/mbm", "property": "plasma frequency and Fermi velocity", "method": {"name": "r²SCAN", "program": "The DFT code and BoltzTraP2 26.3.1", "known_error": "In our tests on 28 metals, its plasma frequencies missed the measured ones by 13% in the median and were mostly too high, most of all in the magnets Fe and FeSn, at 1.7 and 2.6 times the measured."}, "notes": ["BoltzTraP2 interpolated the bands from 475 irreducible k-points. The sums over the Fermi surface are at 300 K, without spin–orbit coupling. The plasma frequency is Drude's, unscreened. All electrons are taken to have one mean free path λ, which isn't calculated. Correlations that make electrons heavier are left out."], "structure": {"cell": {"a": 9.65, "c": 3.357}, "sites": [["Ca", "4g", 0.1733, 0.6733, 0], ["Rh", "2c", 0, 0.5, 0.5], ["Rh", "8j", 0.0699, 0.2141, 0.5], ["Ga", "2a", 0, 0, 0], ["P", "4g", 0.3737, 0.8737, 0]], "relaxed_in": "r²SCAN", "starting_structure": "a calculated one from the Alexandria database"}, "values": {"plasma_frequency_eV": 3.27, "rms_fermi_velocity_1e5_m_per_s": 4.91, "resistivity_times_mean_free_path_1e-16_ohm_m2": 23.3, "lowest_plasma_frequency_eV": 1.86, "highest_plasma_frequency_eV": 5.02, "resistivity_times_mean_free_path_along_best_axis_1e-16_ohm_m2": 10.4, "resistivity_times_mean_free_path_along_worst_axis_1e-16_ohm_m2": 61.8}, "ground_state": {"method": "r²SCAN", "program": "dft", "energy_above_hull_meV_per_atom": 36, "magnetic_order": "none"}, "notes_on_the_results": {"notes": ["The plasma frequency is 1.86 eV in the ab plane and 5.02 along c, with a root mean square of 3.27. On their own k-mesh, these sums have 0.27 states per eV and atom at the Fermi level.", "The resistivity times λ is 61.8 × 10⁻¹⁶ Ω m² in the ab plane and 10.4 along c, with a harmonic mean of 23.3."]}, "run_times": {"this_property": ["r²SCAN single point with band energies, 7 runs (20 atoms, 144 k-points): from 8 s (bands at 36 k-points) to 64 s (bands at 320 k-points) on 16 vCPUs, summing to 4.3 min.", "BoltzTraP2, band interpolation and Boltzmann transport, 4 runs (20 atoms): from 3 s (8 bands, 36 irreducible k-points) to 6 s (9 bands, 475 irreducible k-points) on 4 vCPUs (AMD EPYC), summing to 16 s.", "Together these used 70 vCPU-minutes."]}}